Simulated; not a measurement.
{"formula": "Cs2PuI2Br4", "space_group": "C2/m", "property": "Bader charges", "method": {"name": "r²SCAN+U (U = 1 eV on Pu), with Bader's analysis of the density", "program": "our DFT code", "known_error": "In our tests on over 100 crystals, our DFT code's and VASP's mean charges of an element differed by 0.01 e in the median, and by about 0.3 e at most, in perchlorates, where our DFT code's match a calculation with all the electrons."}, "notes": ["A Bader charge is not an oxidation state: in a salt it's usually smaller, and in an alloy it also counts how the atoms share the space.", "Our own script averages the atoms' charges, and gives any maximum of the density on a bond between two like atoms of a non-metal or metalloid to those atoms.", "The values leave out spin–orbit coupling.", "The remaining notes are on the crystal's structure and ground state.", "An order of f orbitals can distort a crystal far more here than it really does.", "r²SCAN+U can choose the wrong magnetic order, or give one to a crystal that really has none."], "caution": "The crystal's structure or ground state is in some doubt; see the notes after the results.", "values": {"mean_charges_e": {"Cs": 0.87, "Pu": 2.01, "I": -0.58, "Br": -0.65}, "mean_basin_volumes_Å3": {"Cs": 41.9, "Pu": 19.6, "I": 52.2, "Br": 42.6}}, "structure": {"cell": {"a": 13.942, "b": 8.097, "c": 8.16, "beta": 124.23}, "sites": [["Cs", "4i", 0.2456, 0, 0.732], ["Pu", "2a", 0, 0, 0], ["I", "4i", 0.2606, 0, 0.2395], ["Br", "8j", 0.0128, 0.2377, 0.2542]], "relaxed_in": "r²SCAN+U (U = 1 eV on Pu)", "starting_structure": "a calculated one from the Alexandria database"}, "ground_state": {"method": "r²SCAN+U", "program": "our DFT code", "energy_above_hull_meV_per_atom": 31, "magnetic_order": "antiferromagnetic"}, "notes_on_the_results": {"notes": ["The remaining notes are on the crystal's structure and ground state.", "The crystal's relaxation began in space group I4/mmm with 9 atoms in the primitive cell, and didn't keep that symmetry.", "The ground state's moments on plutonium are the spins alone, without the orbital moments that spin–orbit coupling brings. The real moments on plutonium, and their order, may be quite different, or they may vanish."]}, "run_times": {"this_property": ["Our DFT code, r²SCAN+U single point with Bader charges (18 atoms, 60 k-points, spin-polarised): 83 s on 16 vCPUs (Intel Xeon)."]}}